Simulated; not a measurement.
{"formula": "C16H18N4O2", "space_group": "P-1", "property": "orbital make-up of the electronic states", "method": {"name": "r²SCAN+rVV10, with Löwdin's projections of the states", "program": "our DFT code", "known_error": "In our tests on 61 crystals, our DFT code and VASP agreed within 0.05 eV on a centre and 1 point on a share nine times in ten, but another choice of orbitals often changes a share by 10 to 60% of itself, and typically moves a centre by 0.1 eV, or by 0.3 for an early metal's d and 0.7 for a metal's p."}, "notes": ["Our DFT code projects the states on free atoms' orbitals, made orthogonal by Löwdin's method, and our own script averages over energy, so counts and shares are approximate.", "A shell's centre is the mean energy of the middle 80% of its filled states, over all its element's atoms, and its marks are the means around their 10% and 90% points. Its count includes its share of the bonds, so a formally empty shell has one too.", "What a shell has below the lowest energy that is counted, as in the 2s bands of N, O and F, is left out, so its count can be short.", "Energies are from the valence-band top, and states are counted down to −12 eV. A shell may have gaps between its marks, so its centre is a mean and needn't be a level. Weight in a distant band can pull a mark far out, and the centre too.", "The shares of the highest filled and the lowest empty state are means over any states that are degenerate with them. Those within 0.3 eV can differ, since a flatter band nearby can outweigh that state.", "The rest of the states lies in shells that aren't named, such as most elements' outer s, or in no orbital, as between the atoms.", "The remaining notes are on the crystal's structure and ground state.", "In a crystal of molecules, the gap in r²SCAN+rVV10 was typically 35 to 45% narrower than by G₀W₀ in our tests."], "structure": {"cell": {"a": 5.197, "b": 7.025, "c": 9.593, "alpha": 82.39, "beta": 76.97, "gamma": 82.19}, "sites": [["C", "2i", 0.0242, 0.2769, 0.3081], ["C", "2i", 0.0234, 0.7588, 0.4021], ["C", "2i", 0.0549, 0.7793, 0.2416], ["C", "2i", 0.203, 0.6511, 0.5985], ["C", "2i", 0.2152, 0.171, 0.5131], ["C", "2i", 0.2371, 0.1851, 0.3656], ["C", "2i", 0.3798, 0.7739, 0.0129], ["C", "2i", 0.3981, 0.5709, 0.9687], ["H", "2i", 0.0329, 0.2934, 0.1932], ["H", "2i", 0.2022, 0.5184, 0.0024], ["H", "2i", 0.2345, 0.8725, 0.9646], ["H", "2i", 0.3711, 0.5718, 0.6381], ["H", "2i", 0.3764, 0.1081, 0.5644], ["H", "2i", 0.4172, 0.1259, 0.2961], ["H", "2i", 0.4552, 0.7557, 0.2232], ["H", "2i", 0.4497, 0.5788, 0.8512], ["H", "2i", 0.4275, 0.1697, 0.0225], ["O", "2i", 0.1405, 0.1996, 0.815], ["N", "2i", 0.2304, 0.672, 0.4558], ["N", "2i", 0.3069, 0.7755, 0.1679]], "relaxed_in": "r²SCAN+rVV10", "starting_structure": "a measured one from the Crystallography Open Database"}, "values": {"filled_shells": {"C 2p": {"electrons_per_atom": 2.8, "centre_eV": -4.69, "lower_mark_eV": -9.3, "upper_mark_eV": -1.1}, "H 1s": {"electrons_per_atom": 0.7, "centre_eV": -5.33, "lower_mark_eV": -9.8, "upper_mark_eV": -2.2}, "O 2p": {"electrons_per_atom": 4.7, "centre_eV": -2.39, "lower_mark_eV": -5.8, "upper_mark_eV": -0.1}, "N 2p": {"electrons_per_atom": 3.7, "centre_eV": -4.02, "lower_mark_eV": -9.5, "upper_mark_eV": -0.2}}, "shares_within_0.3_eV_of_the_valence_band_top_percent": {"O 2p": 37, "N 2p": 35, "C 2p": 18, "H 1s": 3, "the rest": 7}, "shares_within_0.3_eV_of_the_conduction_band_bottom_percent": {"C 2p": 61, "N 2p": 26, "O 2p": 8, "H 1s": 1, "the rest": 4}, "shares_of_the_highest_filled_state_percent": {"N 2p": 35, "O 2p": 34, "C 2p": 18, "H 1s": 3, "the rest": 11}, "shares_of_the_lowest_empty_state_percent": {"C 2p": 55, "N 2p": 32, "O 2p": 7, "H 1s": 2, "the rest": 4}}, "ground_state": {"method": "r²SCAN+rVV10", "program": "our DFT code", "energy_above_hull_meV_per_atom": 162, "magnetic_order": "none"}, "notes_on_the_results": {"notes": ["The remaining notes are on the crystal's structure and ground state.", "Its volume ends 8% smaller than in the measured structure from which it began. The calculation leaves out thermal and zero-point expansion."]}, "run_times": {"this_property": ["Our DFT code, r²SCAN+rVV10 single point with density of states (40 atoms, 60 k-points, 528-point k-mesh for the density of states): 67 s on 16 vCPUs (AMD EPYC)."]}}